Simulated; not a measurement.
{"reaction": "[Ag(C₂H₈N₂)(H₂O)₂]⁺ ⇌ [Ag(C₂H₈N₂)(OH)] + H₂O + H⁺", "what": "Loss of a proton from Ag(I) with 1 × ethylenediamine, at a net charge of +1", "ligand": {"name": "ethylenediamine", "as_a_neutral_molecule": "C₂H₈N₂", "SMILES_without_its_movable_protons,_and_with_its_donors_numbered": "[NH2:1]CC[NH2:2]"}, "about": "An equilibrium in water at 25 °C and infinite dilution, of the sort that decides what wet etches, cleans and polishes dissolve and keep in solution. A complex here has one central atom, and is given in its lowest form found, with whatever number of bound waters that has. Ions and ligands are crossed to fill series, so many of these species would really precipitate, polymerise or react further, or form too slowly to be seen, and none of that is considered.", "series": ["Loss of a proton from M(I) with 1 × ethylenediamine, at a net charge of +1", "Loss of a proton from Ag(I) with 1 × L, at a net charge of +1", "Loss of a proton from Ag(I) with n × ethylenediamine, at a net charge of +1", "Loss of a proton from Ag(I) with 1 × ethylenediamine, at a net charge of q"], "method": {"solvent": "There are two models of the water, both inside a continuum. The fuller one gives each solute 12 explicit outer waters, beyond any that are bound to its centre. The other has no outer waters. The continuum has no hydrogen bonds, and hydrates small or highly charged ions too weakly, so without outer waters a reaction that neutralises charge is often too favourable by many powers of ten.", "structures": "The learned potential OrbMol-v2, with a cheap continuum and corrections from DFT, searched the number of bound waters, the donors, the protons' places, the shape and the conformation. The lowest forms were then relaxed in B3LYP-D4 by PySCF, in C-PCM water with SMD's radii, with def2-SVP on H to F, def2-TZVP on heavier atoms (less the main groups' f functions), and diffuse functions on N, chalcogens and halogens. They were ranked by their free energy in ωB97M-V, the main method, less 8 kJ/mol for each bound water, which is our estimate of its gain from outer waters. The lowest was given outer waters, as were any close second and any likely form with one or two more bound waters, which may last only among outer ones. The lowest of those was then taken, by that method and the potential's vibrations, or by DFT's own where those were in doubt. It's used in every method. The model with no outer waters uses the form from which that cluster was begun, which needn't be its own lowest. Except under its clusters, a species is described below as it is with no outer waters.", "outer_waters": "The learned potential searched about 250 arrangements of the outer waters on that form, and B3LYP-D4 relaxed the whole of the likeliest cluster in which the solute keeps its protons and ligands. Its vibrations are from one-sided differences of DFT's forces, less the potential's estimate of their anharmonic error. A solute X has the chemical potential of X(H₂O)₁₂, less that of (H₂O)₁₂ at a twelfth of the liquid's concentration. One minimum so stands for the liquid's many arrangements. Bound waters may come off as it relaxes, which leaves more than 12 outer ones, and those further ones are subtracted at water's own chemical potential. The solute's conformation isn't searched again among the waters, so it may keep an inner hydrogen bond that they would really open. A free ligand, or an ion with only water's ligands, usually has the mean of two or three independent searches. Any CCSD(T) value with outer waters is ωB97M-V's, plus what CCSD(T) changes in the reaction without them, in which each proton is for this counted as H₃O⁺ less H₂O. There is none if a species has another form among the waters.", "free_energies": "All methods share the terms for nuclear motion: a rigid rotor with B3LYP-D4's unscaled harmonic vibrations, from differences of its forces, with Grimme's free-rotor entropy for modes under about 100 cm⁻¹. Small imaginary wavenumbers, which waters' nearly free turns often give, count as real. The terms include the spin's multiplicity and the symmetry number, which for a complex and its clusters is that of its donors on the nearest ideal polyhedron, halved if it's chiral and its ligand isn't. A linear complex has the whole molecule's, if that is larger. Other forms, conformers and orbital degeneracy aren't counted. Solutes are at 1 mol/L, and water is the pure liquid.", "energies": "Final energies are single points by PySCF, in the def2-TZVPD basis with density fitting, in SMD's continuum of water at 25 °C, with SMD18's radii for Br and I and at least 2 Å for each metal. Elements past Kr have def2's scalar-relativistic core potentials, and there is no other relativity, no spin–orbit coupling and no counterpoise correction. The second continuum is C-PCM, with 1.2 times the van der Waals radii (1.32 Å for H, and at least 2.4 Å for metals) and no surface tensions. The values in a vacuum are on the same structures. There most ions with two or more negative charges don't bind their last electrons, which only the basis holds in. CCSD(T) is a composite estimate of its basis limit in a vacuum, with ωB97M-V's solvation energy added: Hartree–Fock in quadruple zeta, MP2's correlation extrapolated from triple and quadruple zeta (both by PySCF), and Psi4's DLPNO-CCSD(T) less its local MP2 in triple zeta, with its normal cut-offs, but for a tight one on pairs and looser ones on triples. The bases are jun-cc-pV(n+d)Z for H, B to F and Al to Cl, cc-pwCVnZ for the d block, and aug-cc-pwCVnZ less its highest diffuse shell for the heavier p block, with core potentials from Cu on. The d block's outer cores and the heavier p block's d shells are correlated, and other cores are frozen. On 14 small reactions of ours, the local approximation was 0.014 eV (0.6% of their mean size) from canonical CCSD(T) on average, and at most 0.04 eV (3%), and bound every complex a little too weakly. ωB97M-V was repeated in def2-QZVPPD, as a check of the basis. Psi4 repeated ωB97M-V as a second code, with PCMSolver's IEF-PCM on the same spheres, in the median of five tilings. It began from PySCF's orbitals in a small basis, and took from PySCF SMD's surface tensions and any core potentials' integrals.", "water": "With outer waters, a water molecule's chemical potential is the step from (H₂O)₁₂ to (H₂O)₁₃, by the means of about 16 searches of each. Without them, it's that of one molecule in the continuum, at 55.34 mol/L.", "protons": "With outer waters, the proton's chemical potential is calculated, as the step from (H₂O)₁₂ to H⁺(H₂O)₁₂. Without them it isn't calculated: its hydration free energy is −1112.5 kJ/mol, which Tissandier and colleagues derived from measurements (as given by Kelly, Cramer and Truhlar, J. Phys. Chem. B 111, 408).", "properties": "Charges, spins and Wiberg's bond orders are of ωB97M-V's orbitals in SMD, in intrinsic atomic orbitals that are built on the free atoms' Hartree–Fock orbitals. The frontier levels are that calculation's too, where the lowest empty one is often a diffuse state, and the dipole is about the centre of mass.", "tests": "Of 464 species that were searched again with twice the starts, 13 came out over 14 kJ/mol lower with outer waters, which is 2.5 powers of ten in a constant, and 13 as much higher. The largest fall was 25 kJ/mol. Of 925 searches of outer waters on ions that had several, 1 ended over 25 kJ/mol above their middle one, or the lower of two. Such a stray is left out, but wouldn't be noticed in a complex with a ligand, which nearly always has only one. In 189 reactions with no outer waters, ωB97M-V/def2-QZVPPD was 2.9 kJ/mol from the main method on average (4.2% of their free energies' mean size). In 189 reactions with no outer waters, ωB97M-V by Psi4 was 0.9 kJ/mol from the main method on average (1.3% of their free energies' mean size).", "runs": "The runs below include those on rival forms, whose warnings needn't apply to the forms that are used."}, "results": [{"model": "with 12 outer waters", "equation": "[Ag(C₂H₈N₂)(H₂O)₂]⁺ ⇌ [Ag(C₂H₈N₂)(OH)] + H₂O + H⁺", "known_error": "Against 183 pKa values of complexes and oxoacids that were measured, or follow from measured constants, ωB97M-V's values with 12 outer waters were 1.6 powers of ten off on average (26% of their mean size), with a mean error of −0.3. The other methods' average misses were: PBE0-D3(BJ) 2.2, r²SCAN-D4 2.6, CCSD(T) 2.1 (on 81). Between like-charged cases that differ only in the ion or the ligand, the 1548 changes were off by 55% of their measured mean size, and 90% of the 1221 of a power of ten or more had the right sign. Within one oxidation state, the 563 changes were off by 80% of their measured mean size, and 85% of the 362 of a power of ten or more had the right sign. The check of ωB97M-V, whose marks were 2 powers of ten, 50% and 85%, was missed. For the 50 with this case's charges, the mean error was −0.1, with a standard deviation of 2.5. For the 2 with this ion, the mean error was −0.2. Too few have this ligand to give an error for those.", "scatter": "Independent searches of one solute's outer waters scatter by about 6 kJ/mol, which here is a standard deviation of about 1.4 in the value.", "pKa": {"ωB97M-V": 11.2, "PBE0-D3(BJ)": 8.1, "r²SCAN-D4": 7.1, "CCSD(T)": 9.7}, "agreement": "The 4 methods agree in sign, and span 4.1, or 37% of ωB97M-V's value. They share the structures and the model of the water, whose errors aren't in that spread."}, {"model": "with no outer waters", "equation": "[Ag(C₂H₈N₂)(H₂O)₂]⁺ ⇌ [Ag(C₂H₈N₂)(OH)] + H₂O + H⁺", "known_error": "Against 184 pKa values of complexes and oxoacids that were measured, or follow from measured constants, ωB97M-V's values with no outer waters were 3.7 powers of ten off on average (61% of their mean size), with a mean error of −1.6. The other methods' average misses were: PBE0-D3(BJ) 3.7, r²SCAN-D4 3.6, LC-ωPBE-D3(BJ) 3.8, CCSD(T) 4.3 (on 98). Between like-charged cases that differ only in the ion or the ligand, the 1583 changes were off by 91% of their measured mean size, and 87% of the 1256 of a power of ten or more had the right sign. Within one oxidation state, the 564 changes were off by 118% of their measured mean size, and 85% of the 363 of a power of ten or more had the right sign. The check of ωB97M-V, whose marks were 2 powers of ten, 50% and 85%, was missed. For the 50 with this case's charges, the mean error was −2.6, with a standard deviation of 3.1. For the 2 with this ion, the mean error was −2.1. Too few have this ligand to give an error for those.", "pKa": {"ωB97M-V": 11.6, "PBE0-D3(BJ)": 13.1, "r²SCAN-D4": 11.1, "LC-ωPBE-D3(BJ)": 13.7, "CCSD(T)": 11.7}, "agreement": "The 5 methods agree in sign, and span 2.6, or 22% of ωB97M-V's value. They share the structures and the model of the water, whose errors aren't in that spread.", "in_another_continuum": {"ωB97M-V in C-PCM": 13.5}, "repeats": {"ωB97M-V": 11.59, "ωB97M-V/def2-QZVPPD": 12.04, "ωB97M-V by Psi4": 11.49}}], "free_energy's_parts_kJ_per_mol": {"ωB97M-V energy in a vacuum": 1150.5, "ωB97M-V SMD solvation": 97.5, "the protons' cited hydration": -1112.5, "B3LYP-D4 nuclear motion, with spin and symmetry": -69.3, "total with no outer waters": 66.1, "ωB97M-V change to the model with outer waters": -2.2, "total with 12 outer waters": 63.9}, "species": [{"species": "[Ag(C₂H₈N₂)(H₂O)₂]⁺", "spin": "singlet", "coordination_number": 4, "shape": "irregular, and nearest to tetrahedral", "bonds_to_the_centre": [{"donor": "amine N of C₂H₈N₂", "B3LYP-D4_lengths_Å": [2.354, 2.368], "ωB97M-V_bond_orders": [0.16, 0.15]}, {"donor": "H₂O", "B3LYP-D4_lengths_Å": [2.364, 2.597], "ωB97M-V_bond_orders": [0.12, 0.06]}], "ωB97M-V_charges_e": {"Ag": 0.71, "C₂H₈N₂": 0.19, "H₂O, on average": 0.05}, "most_positive_proton": {"on": "O", "ωB97M-V_charge_e": 0.427, "B3LYP-D4_bond_length_Å": 0.971}, "ωB97M-V_levels_eV": {"highest filled": -8.84, "lowest empty": 0.465}, "ωB97M-V_dipole_D": 2.27, "ωB97M-V_SMD_solvation_energy_kJ_per_mol": -244.3, "CCSD_T1_diagnostic": 0.0104, "B3LYP-D4_zero_point_energy_kJ_per_mol": 418.6, "symmetry_number": 2, "searched": {"relaxations by the learned potential": 352, "constitutions ranked by DFT": 21, "forms that DFT began to relax": 11}, "other_forms": [{"form": "[Ag(C₂H₈N₂)(H₂O)]⁺", "spin": "singlet", "shape": "trigonal planar", "donors": {"amine N of C₂H₈N₂": 2, "H₂O": 1}, "free_energy_above_it_with_no_outer_waters_kJ_per_mol": {"ωB97M-V": -7.2, "PBE0-D3(BJ)": -9.0, "r²SCAN-D4": -5.5, "LC-ωPBE-D3(BJ)": -10.1}}, {"form": "[Ag(C₂H₈N₂)(H₂O)]⁺", "spin": "singlet", "shape": "linear", "donors": {"amine N of C₂H₈N₂": 1, "H₂O": 1}, "free_energy_above_it_with_no_outer_waters_kJ_per_mol": {"ωB97M-V": 8.1, "PBE0-D3(BJ)": 3.3, "r²SCAN-D4": 5.6, "LC-ωPBE-D3(BJ)": 5.3}}], "B3LYP-D4_harmonic_wavenumbers_cm⁻¹": "16 24 31 42 61 74 109 135 174 196 230 254 274 280 376 392 412 451 457 562 858 864 938 966 985 1064 1104 1107 1266 1302 1335 1388 1416 1454 1462 1576 1582 1589 1591 3025 3034 3082 3096 3497 3497 3572 3574 3760 3766 3835 3844", "B3LYP-D4_atoms_Å": "Ag 0.000 0.000 0.000; N -0.973 -1.165 -1.799; C 0.147 -1.645 -2.626; C 1.269 -2.229 -1.769; N 1.839 -1.218 -0.862; H -1.525 -1.953 -1.454; H -1.608 -0.587 -2.351; H 0.535 -0.790 -3.203; H -0.177 -2.412 -3.352; H 0.868 -3.051 -1.154; H 2.033 -2.661 -2.438; H 2.449 -0.580 -1.378; H 2.418 -1.659 -0.147; O -0.664 0.722 2.151; O 0.313 2.516 -0.558; H -1.600 0.980 2.143; H -0.189 1.539 2.375; H 1.072 2.827 -0.039; H -0.444 2.991 -0.181", "forms_compared_with_outer_waters": {"about": "Each is from its own search, and as DFT left it. Their free energies are by ωB97M-V and the learned potential's vibrations, and are unsure by about 10 kJ/mol. ", "forms": [{"form": "[Ag(C₂H₈N₂)(H₂O)₂]⁺", "spin": "singlet", "shape": "tetrahedral", "donors": {"amine N of C₂H₈N₂": 2, "H₂O": 2}, "free_energy_kJ_per_mol": 0}, {"form": "[Ag(C₂H₈N₂)(H₂O)]⁺", "spin": "singlet", "shape": "T-shaped", "donors": {"amine N of C₂H₈N₂": 2, "H₂O": 1}, "free_energy_kJ_per_mol": 0}]}, "its_clusters_with_outer_waters": [{"hydrogen_bonds_given_to_the_outer_waters": 6, "hydrogen_bonds_taken_from_them": 2, "ωB97M-V_charge_on_them_e": 0.22, "B3LYP-D4_bonds_to_the_centre_Å": {"amine N of C₂H₈N₂": [2.291, 2.463], "H₂O": [2.34, 2.541]}, "ωB97M-V_chemical_potential_less_that_with_no_outer_waters_kJ_per_mol": 7.6}], "the_first_cluster's_B3LYP-D4_atoms_Å": "Ag 0.000 0.000 0.000; N -1.341 -1.624 -1.276; C -0.360 -2.249 -2.174; C 0.940 -2.581 -1.442; N 1.593 -1.375 -0.906; H -1.746 -2.320 -0.646; H -2.115 -1.222 -1.805; H -0.146 -1.542 -2.992; H -0.744 -3.176 -2.638; H 0.720 -3.255 -0.599; H 1.603 -3.129 -2.134; H 2.069 -0.855 -1.649; H 2.294 -1.625 -0.207; O -0.766 -0.307 2.404; O -0.706 2.231 0.046; H -1.676 0.072 2.418; H -0.190 0.318 2.902; H -0.061 2.791 -0.458; H -0.669 2.609 0.962; O 2.841 0.754 -2.834; H 2.983 1.224 -1.979; H 2.029 1.142 -3.193; O 2.847 -2.079 1.823; H 3.436 -2.504 2.464; H 1.934 -2.386 2.058; O 3.260 2.067 -0.428; H 3.157 1.535 0.409; H 4.147 2.456 -0.382; O 3.033 0.688 1.864; H 2.315 0.996 2.462; H 2.954 -0.294 1.845; O -0.476 3.475 2.448; H -1.380 3.597 2.829; H -0.140 4.343 2.133; O -3.270 0.855 2.282; H -4.029 0.307 2.529; H -3.386 1.063 1.316; O 1.212 3.832 -0.993; H 1.985 3.267 -0.756; H 1.148 4.501 -0.279; O -3.297 1.530 -0.347; H -2.370 1.877 -0.325; H -3.854 2.299 -0.536; O -3.033 3.380 3.378; H -3.188 2.456 3.064; H -3.114 3.338 4.343; O 0.964 1.504 3.520; H 1.103 1.609 4.473; H 0.489 2.321 3.214; O 0.751 5.633 1.181; H 0.227 6.411 0.931; H 1.535 5.996 1.624; O 0.256 -2.809 2.318; H -0.200 -1.934 2.398; H 0.113 -3.249 3.169"}, {"species": "[Ag(C₂H₈N₂)(OH)]", "spin": "singlet", "coordination_number": 3, "shape": "distorted T-shaped", "opposite_each_other": ["OH and amine N of C₂H₈N₂"], "bonds_to_the_centre": [{"donor": "amine N of C₂H₈N₂", "B3LYP-D4_lengths_Å": [2.197, 2.678], "ωB97M-V_bond_orders": [0.24, 0.06]}, {"donor": "OH", "B3LYP-D4_lengths_Å": [2.113], "ωB97M-V_bond_orders": [0.3]}], "ωB97M-V_charges_e": {"Ag": 0.63, "C₂H₈N₂": 0.19, "OH": -0.82}, "most_positive_proton": {"on": "O", "ωB97M-V_charge_e": 0.362, "B3LYP-D4_bond_length_Å": 0.968}, "ωB97M-V_levels_eV": {"highest filled": -8.503, "lowest empty": 0.853}, "ωB97M-V_dipole_D": 12.48, "ωB97M-V_SMD_solvation_energy_kJ_per_mol": -116.0, "CCSD_T1_diagnostic": 0.0144, "B3LYP-D4_zero_point_energy_kJ_per_mol": 327.0, "symmetry_number": 1, "searched": {"relaxations by the learned potential": 176, "constitutions ranked by DFT": 8, "forms that DFT began to relax": 9}, "other_forms": [{"form": "[Ag(C₂H₈N₂)(OH)]", "spin": "singlet", "shape": "linear", "donors": {"amine N of C₂H₈N₂": 1, "OH": 1}, "free_energy_above_it_with_no_outer_waters_kJ_per_mol": {"ωB97M-V": -2.5, "PBE0-D3(BJ)": -5.8, "r²SCAN-D4": -5.3, "LC-ωPBE-D3(BJ)": -3.3}}], "B3LYP-D4_harmonic_wavenumbers_cm⁻¹": "72 74 107 130 137 205 288 306 374 424 473 592 635 822 873 922 965 1026 1068 1106 1125 1267 1304 1335 1390 1420 1455 1463 1586 1592 3006 3040 3071 3099 3483 3498 3551 3579 3808", "B3LYP-D4_atoms_Å": "Ag 0.000 0.000 0.000; N 2.487 -0.439 -0.892; C 2.445 0.281 -2.167; C 1.685 1.597 -2.042; N 0.266 1.381 -1.688; H 3.154 -0.004 -0.251; H 2.791 -1.404 -1.024; H 1.939 -0.359 -2.909; H 3.450 0.505 -2.570; H 2.141 2.216 -1.253; H 1.769 2.154 -2.991; H -0.183 2.275 -1.479; H -0.236 1.001 -2.495; O -0.519 -1.212 1.651; H -1.417 -0.978 1.924", "forms_compared_with_outer_waters": {"about": "Each is from its own search, and as DFT left it. Their free energies are by ωB97M-V and the learned potential's vibrations, and are unsure by about 10 kJ/mol. ", "forms": [{"form": "[Ag(C₂H₈N₂)(OH)]", "spin": "singlet", "shape": "T-shaped", "donors": {"amine N of C₂H₈N₂": 2, "OH": 1}, "free_energy_kJ_per_mol": 0}, {"form": "[Ag(C₂H₈N₂)(OH)]", "spin": "singlet", "shape": "linear", "donors": {"amine N of C₂H₈N₂": 1, "OH": 1}, "free_energy_kJ_per_mol": 2}]}, "its_clusters_with_outer_waters": [{"hydrogen_bonds_given_to_the_outer_waters": 3, "hydrogen_bonds_taken_from_them": 2, "ωB97M-V_charge_on_them_e": -0.19, "B3LYP-D4_bonds_to_the_centre_Å": {"amine N of C₂H₈N₂": [2.259, 2.486], "OH": [2.16]}, "ωB97M-V_chemical_potential_less_that_with_no_outer_waters_kJ_per_mol": -10.7}], "the_first_cluster's_B3LYP-D4_atoms_Å": "Ag 0.000 0.000 0.000; N 1.823 0.127 -1.686; C 1.234 0.858 -2.811; C 0.369 2.018 -2.320; N -0.739 1.546 -1.472; H 2.589 0.660 -1.269; H 2.204 -0.770 -1.982; H 0.608 0.159 -3.391; H 1.995 1.262 -3.503; H 0.985 2.704 -1.718; H -0.002 2.585 -3.191; H -1.142 2.321 -0.939; H -1.486 1.153 -2.047; O -0.061 -1.333 1.699; H -0.960 -1.252 2.070; O 0.856 -3.521 0.675; H 0.436 -2.705 1.117; H 0.945 -4.180 1.379; O 3.786 -0.388 1.537; H 3.613 -1.158 0.946; H 3.062 -0.414 2.209; O 0.624 2.107 3.486; H 0.997 2.542 2.682; H 1.022 1.202 3.491; O -1.967 1.994 2.810; H -1.018 2.007 3.126; H -2.470 2.472 3.486; O 1.517 3.317 1.175; H 2.296 2.851 0.783; H 1.785 4.251 1.340; O 1.682 -0.414 3.303; H 0.950 -0.825 2.696; H 1.743 -0.981 4.085; O 1.871 6.017 1.653; H 0.896 6.188 1.667; H 2.175 6.219 2.551; O -1.176 3.683 0.696; H -0.213 3.481 0.759; H -1.575 3.119 1.395; O -0.872 6.245 1.602; H -1.208 6.857 0.930; H -1.075 5.338 1.254; O 3.634 1.916 0.151; H 3.720 1.073 0.678; H 4.489 2.363 0.240; O 3.270 -2.550 -0.126; H 2.407 -2.948 0.169; H 3.925 -3.253 -0.003; O -2.698 -0.675 2.759; H -3.355 -0.781 2.055; H -2.485 0.289 2.762"}], "run_times": ["a search by a learned potential (OrbMol-v2, with a cheap continuum), with single points and forces by B3LYP-D4 in C-PCM water in PySCF, 3 runs (19 to 22 atoms): 203 to 406 s each on 8 vCPUs (AMD EPYC, Intel Xeon).", "relaxation of the likeliest forms by B3LYP-D4 in C-PCM water, in PySCF, 3 runs (19 to 22 atoms): 283 to 507 s each on 8 vCPUs (AMD EPYC, Intel Xeon).", "a search by a learned potential (OrbMol-v2, with a cheap continuum), with single points by B3LYP-D4 in C-PCM water in PySCF (3 atoms): 18 s on 8 vCPUs (AMD EPYC).", "relaxation of the likeliest forms by B3LYP-D4 in C-PCM water, in PySCF (3 atoms): 17 s on 4 vCPUs (AMD EPYC).", "vibrations by B3LYP-D4 in C-PCM water, in PySCF (3 atoms): 5 s on 4 vCPUs (AMD EPYC).", "def2-TZVPD single points in PySCF, in four functionals in SMD water, and in ωB97M-V also in C-PCM and a vacuum, 10 runs (3 to 19 atoms): 11 to 327 s each on 4 vCPUs (AMD EPYC).", "vibrations by B3LYP-D4 in C-PCM water, in PySCF, 5 runs (15 to 19 atoms): 129 to 218 s each on 16 vCPUs (AMD EPYC).", "a search of outer waters by a learned potential (OrbMol-v2, with a cheap continuum), 5 runs (51 to 57 atoms): 589 to 1,140 s each on 32 vCPUs (AMD EPYC, Intel Xeon).", "relaxation with outer waters by B3LYP-D4 in C-PCM water, in PySCF, 5 runs (51 to 57 atoms): 445 to 1,181 s each on 16 vCPUs (AMD EPYC).", "def2-TZVPD single points in PySCF, in three functionals in SMD water, 5 runs (51 to 57 atoms): 912 to 1,396 s each on 16 vCPUs (AMD EPYC, Intel Xeon).", "vibrations with outer waters by B3LYP-D4 in C-PCM water, in PySCF, 4 runs (51 to 55 atoms): 1,401 to 2,085 s each on 32 vCPUs (AMD EPYC, Intel Xeon).", "a search for forms with more bound waters by a learned potential (OrbMol-v2, with a cheap continuum), with single points by B3LYP-D4 in C-PCM water in PySCF (21 atoms): 61 s on 8 vCPUs (AMD EPYC).", "ωB97M-V/def2-QZVPPD single point in SMD water, in PySCF (19 atoms): 115 s on 8 vCPUs (AMD EPYC).", "ωB97M-V/def2-QZVPPD single point in SMD water, in PySCF, 2 runs (3 to 15 atoms): 8 to 231 s each on 4 vCPUs (AMD EPYC)."]}